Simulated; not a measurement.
{"formula": "RhPtZn2", "space_group": "Fm-3m", "property": "optical response and colour of a metal", "method": {"name": "r²SCAN", "program": "dft", "known_error": "In our tests on 21 metals, its reflectance near 633 nm missed the measured one by 4 percentage points in the median, but by 19 to 28 in copper, TiN and AuAl₂, and in an earlier test by 38 in VN."}, "notes": ["The spectrum is that of independent particles, without local fields or spin–orbit coupling. The free electrons' damping isn't calculated, but taken as 0.1 eV. The transitions between bands are smeared by 0.1 eV, and their lifetimes, which would smooth peaks and dips, are left out.", "A reflectance is a flat surface's at normal incidence, and the colour is that of its mirror reflection in daylight. They and ε are means over polarisations. The film is free-standing and has that mean ε, and the sunlight is AM1.5G. The sphere is far smaller than the wavelength, and a value for a range is a mean over photon energy. The dip is the lowest clear local minimum from 390 to 750 nm, and its place is only rough.", "The lowest plasmon is taken as the first energy at which ε₁ rises through zero with an ε₂ under 2, or under 5 if that zero is sharp. The strongest peak of energy loss can lie far higher. Over 8 eV ε₁ often grazes zero, so the plasmon can be many eV wide, and another zero could have counted. Its energy hasn't been tested against measurement."], "structure": {"cell": {"a": 6.019}, "sites": [["Rh", "4a", 0, 0, 0], ["Pt", "4b", 0.5, 0.5, 0.5], ["Zn", "8c", 0.25, 0.25, 0.25]], "relaxed_in": "r²SCAN", "starting_structure": "a calculated one from the Open Quantum Materials Database"}, "values": {"unscreened_plasma_energy_of_free_electrons_eV": 6.03, "lowest_plasmon_eV": 19.43, "interband_onset_eV": null, "reflectance_percent": {"450 nm": 46, "550 nm": 56, "633 nm": 56, "650 nm": 55}, "permittivity_at_633_nm": {"ε1": -1.7, "ε2": 21}, "dip_in_reflectance": {"wavelength_nm": 430, "reflectance_percent": 45}, "interband_ε2": {"0.5 eV": 13, "0.75 eV": 15, "1 eV": 18, "1.25 eV": 21, "1.5 eV": 21, "2 eV": 20, "3 eV": 13, "5 eV": 4.6}, "plasmonic_quality_−ε1/ε2_at_633_nm": 0.08, "colour_CIELAB": {"L*": 79, "a*": -2, "b*": 8, "C*": 8}, "sunlight_absorbed_by_an_opaque_piece_percent": 41, "daylight_through_a_10_nm_film_percent": 26, "absorption_of_a_small_sphere_in_water_um2_per_um3": {"400 to 700 nm": 17, "700 to 1350 nm": 6.4}, "mean_interband_ε2_from_800_to_2500_nm": 18}, "ground_state": {"method": "r²SCAN", "program": "dft", "energy_above_hull_meV_per_atom": 0, "magnetic_order": "none"}, "notes_on_the_results": {"notes": ["The mean ε₁ first rises through zero at 2.85 eV, but with an ε₂ of 12 that is too damped to count as a plasmon. The lowest zero that is sharp, or has little loss, is the plasmon at 19.43 eV.", "Up to 8 eV, the mean ε₂ of the transitions between bands has local peaks of 22 at 1.4 eV and 8.0 at 5.8 eV. It is already over 1 at 0.3 eV, the lowest energy that is looked at, so no onset is given. A clear window, in which it stays under 1 just above the plasmon, is looked for only where the plasmon lies under 5 eV.", "Between 0.5 and 5 eV, a small sphere of it in water absorbs with its most prominent peak at 4.64 eV, where its cross-section for each volume is 69 μm² per μm³ and ε is −0.44 + 5.4i. The sphere's plasmon needs ε₁ near −3.5 and a small ε₂."]}, "run_times": {"this_property": ["r²SCAN single point with independent-particle optics (4 atoms, 10×10×10 k-mesh, 28 empty bands): 70 s on 4 vCPUs (AMD EPYC)."]}}